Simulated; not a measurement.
{"formula": "CaMg5(CO3)(PO4)3(OH)", "space_group": "P-1", "property": "relaxed structure and formation energy", "method": {"name": "r²SCAN+rVV10", "program": "dft", "known_error": "On molecular and organic crystals with hydrogen in our tests, none with a Hubbard U, it put 14 formation energies 0.1 eV per atom below their measured enthalpies, and made volumes 5% too small, on average. Its competing phases and elements may have used any of our builds. Put on one zero, their energies agreed within 0.13 meV per atom in nine of ten, but about one magnetic run in fifty ended in another state."}, "notes": ["The hull is built from a list of measured and predicted phases of these elements, in the same method. Most of those were relaxed by a learned potential and then loosely by DFT, which in a few left the potential's cell as it was.", "A label such as Mg1 counts that element's sites, in the structure's order.", "Our list of phases has no other structure of this formula, so none was compared.", "The gap in r²SCAN+rVV10 is typically 20 to 30% too narrow, by our tests."], "structure": {"cell": {"a": 6.265, "b": 8.637, "c": 10.783, "alpha": 95.47, "beta": 100.9, "gamma": 93.25}, "sites": [["Ca", "2i", 0.1243, 0.3182, 0.0641], ["Mg", "2i", 0.0923, 0.8177, 0.6682], ["Mg", "2i", 0.3097, 0.0363, 0.8997], ["Mg", "2i", 0.3299, 0.8616, 0.4525], ["Mg", "2i", 0.3455, 0.5325, 0.6169], ["Mg", "2i", 0.4102, 0.6484, 0.1825], ["H", "2i", 0.5203, 0.8041, 0.6643], ["C", "2i", 0.1443, 0.4856, 0.3376], ["P", "2i", 0.2023, 0.9706, 0.1714], ["P", "2i", 0.2117, 0.159, 0.6086], ["P", "2i", 0.3701, 0.6691, 0.9258], ["O", "2i", 0.0084, 0.1091, 0.9125], ["O", "2i", 0.0163, 0.819, 0.4663], ["O", "2i", 0.0289, 0.5797, 0.6367], ["O", "2i", 0.146, 0.5257, 0.2268], ["O", "2i", 0.1635, 0.1277, 0.2415], ["O", "2i", 0.2025, 0.0476, 0.7105], ["O", "2i", 0.2193, 0.5743, 0.9942], ["O", "2i", 0.2353, 0.7942, 0.8637], ["O", "2i", 0.3012, 0.8531, 0.2623], ["O", "2i", 0.3213, 0.507, 0.4221], ["O", "2i", 0.3285, 0.317, 0.6715], ["O", "2i", 0.3435, 0.0892, 0.5139], ["O", "2i", 0.3698, 0.0087, 0.0889], ["O", "2i", 0.3789, 0.7626, 0.6161], ["O", "2i", 0.4396, 0.2655, 0.9623], ["O", "2i", 0.4725, 0.5746, 0.8274]], "relaxed_in": "r²SCAN+rVV10", "before_relaxation": {"source": "a measured one from the Crystallography Open Database", "space_group": "P-1", "cell": {"a": 6.311, "b": 8.676, "c": 10.843, "alpha": 95.01, "beta": 101.04, "gamma": 93.41}, "sites": [["Ca", "2i", 0.1244, 0.3175, 0.0629], ["Mg", "2i", 0.0897, 0.8195, 0.6689], ["Mg", "2i", 0.3102, 0.0364, 0.9], ["Mg", "2i", 0.3274, 0.8616, 0.4523], ["Mg", "2i", 0.336, 0.5325, 0.6161], ["Mg", "2i", 0.4132, 0.6479, 0.1836], ["H", "2i", 0.4988, 0.7619, 0.6617], ["C", "2i", 0.1491, 0.4851, 0.338], ["P", "2i", 0.2011, 0.9682, 0.171], ["P", "2i", 0.2134, 0.1583, 0.6084], ["P", "2i", 0.3688, 0.6691, 0.9257], ["O", "2i", 0.01, 0.1098, 0.9121], ["O", "2i", 0.0137, 0.8224, 0.4672], ["O", "2i", 0.0221, 0.5824, 0.6366], ["O", "2i", 0.1531, 0.5203, 0.2266], ["O", "2i", 0.1631, 0.1244, 0.2404], ["O", "2i", 0.2049, 0.0479, 0.7109], ["O", "2i", 0.2188, 0.5761, 0.9952], ["O", "2i", 0.2364, 0.7948, 0.8634], ["O", "2i", 0.2991, 0.8507, 0.2621], ["O", "2i", 0.3222, 0.5119, 0.4235], ["O", "2i", 0.3264, 0.3168, 0.67], ["O", "2i", 0.3466, 0.0896, 0.5157], ["O", "2i", 0.3681, 0.0057, 0.0886], ["O", "2i", 0.3736, 0.762, 0.6156], ["O", "2i", 0.4397, 0.266, 0.964], ["O", "2i", 0.4662, 0.5729, 0.8279]]}}, "values": {"formation_energy_eV_per_atom": -2.745, "energy_above_hull_meV_per_atom": 0, "cohesive_energy_eV_per_atom": 5.62, "band_gap_eV": 5.94, "gap_is_direct": false, "least_direct_gap_eV": 5.96, "density_g_per_cm3": 3.06, "volume_Å3_per_atom": 10.53, "magnetic_order": "none", "dimensions_of_bonding": 3, "is_polar": false, "nearest_neighbours_Å": {"H–O": 0.97, "C–O": 1.28, "P–O": 1.53, "Mg–O": 1.99, "Ca–O": 2.3}, "neighbours": {"Ca": "8 O at 2.30 to 2.68 Å [1 more O at 3.17 Å]", "Mg1, Mg4 and Mg5": "6 O at 1.99 to 2.25 Å", "Mg2": "6 O (2 at 2.04, 2 at 2.05 and 2 at 2.10 Å) [MgO₆ octahedron, angles 83 to 103°]", "Mg3": "5 O (3 at 2.01 and 2 at 2.02 Å)", "H": "1 O at 0.97 Å, facing 1 O at 2.07 Å (O–H···O 174°)", "C": "3 O (2 at 1.28 and 1 at 1.29 Å)", "P1, P2 and P3": "4 O at 1.53 to 1.56 Å", "O1": "1 P at 1.54 Å, 1 Mg at 2.05 Å and 1 Ca at 2.30 Å", "O2, O6, O9, O11, O12 and O13": "1 P at 1.53 to 1.55 Å and 2 Mg at 2.01 to 2.14 Å", "O3 and O10": "1 C at 1.28 to 1.29 Å and 2 Mg at 2.05 to 2.24 Å", "O4": "1 C at 1.28 Å, 1 Mg at 2.07 Å and 1 Ca at 2.37 Å", "O5": "1 P at 1.54 Å, 1 Mg at 2.08 Å and 1 Ca at 2.63 Å", "O7": "1 P at 1.55 Å, 1 Mg at 2.17 Å and 2 Ca at 2.39 and 2.48 Å", "O8, O15 and O16": "1 P at 1.54 to 1.56 Å, 2 Mg at 2.10 to 2.25 Å and 1 Ca at 2.48 to 2.68 Å", "O14": "1 H at 0.97 Å and 3 Mg (1 at 1.99, 1 at 2.01 and 1 at 2.05 Å)"}, "shortest_distances_of_other_pairs_Å": {"Mg–Mg": 3.02, "Ca–Mg": 3.27, "Ca–Ca": 3.84}, "lowest_mixture_of_other_formulas": [{"formula": "Mg3(PO4)2", "space_group": "P2_1/c", "share_of_atoms": 0.385, "formation_energy_eV_per_atom": -2.897, "structure_is_from": "the Materials Project"}, {"formula": "Mg2(PO4)(OH)", "space_group": "Pnma", "share_of_atoms": 0.267, "formation_energy_eV_per_atom": -2.633, "structure_is_from": "the Materials Project"}, {"formula": "MgCO3", "space_group": "R-3c", "share_of_atoms": 0.185, "formation_energy_eV_per_atom": -2.26, "structure_is_from": "the Materials Project"}, {"formula": "Ca5(PO4)3(OH)", "space_group": "P6_3", "share_of_atoms": 0.163, "formation_energy_eV_per_atom": -3.104, "structure_is_from": "the Materials Project"}], "energy_above_that_mixture_meV_per_atom": -2}, "measured": ["Measured at an unlisted temperature: a = 6.311 Å, b = 8.676 Å, c = 10.843 Å, α = 95.01°, β = 101.04° and γ = 93.41° (Neues Jahrbuch für Mineralogie, Monatshefte, page 351, 1986; COD 9009326). The relaxed volume is 1.7% smaller. In the measured cell, the relaxed fractional coordinates put every atom but H within 0.07 Å of its measured place, and every H within 0.38 Å. A measured place of H is often rough, above all where it was found with X-rays, which hardly see H and put it too near the atom that it is bonded to.", "Measured: density 3.01 g/cm³ (heneuite, calculated from X-ray cell).", "Measured: volume 10.72 Å³/atom (diffraction)."], "notes_on_the_results": {"notes": ["DFT reaches this structure both by itself and after a learned potential has taken the relaxation's first steps. No distortion of lower symmetry was looked for, except any that an order of spins or orbitals brings, so the crystal may be unstable against one.", "Through its 8 O, Ca shares a face with 1 Mg, edges with 1 Ca, 2 Mg and 2 P, and corners with 4 Mg, 1 C and 3 P. Through its 5 to 6 O, each Mg shares a face with 0 to 1 Ca, edges with 0 to 1 Ca, 1 to 3 Mg and 0 to 1 P, and corners with 0 to 2 Ca, 0 to 2 Mg (Mg–O–Mg 108 to 121°), 0 to 3 C and 2 to 6 P. Through its 3 O, C shares corners with 1 Ca and 5 Mg. Through its 4 O, P1 shares corners with 2 Ca and 6 Mg. Through its 4 O, P2 shares corners with 8 Mg. Through its 4 O, P3 shares edges with 2 Ca and 1 Mg, and corners with 1 Ca and 5 Mg.", "The formation energy is relative to fcc Ca, hcp Mg, H₂ molecules, graphite, black P (measured enthalpies usually start from red P or else from white P, which lies higher) and O₂ molecules.", "The relaxed crystal is itself among the listed phases, one from the Materials Project, and the Materials Project or the COD lists a sample in its space group.", "No moments survive from a start with parallel spins.", "The band gap is indirect, from the zone-boundary point k = (0, 0.5, 0) to Γ. The least direct gap lies at Γ. Here k is in the reciprocal axes of the conventional cell."]}, "run_times": {"relaxation_and_ground_state": ["The learned potential PET-MAD, first guess at the structure, which DFT may not use (54 atoms): 29 s on 4 vCPUs (AMD EPYC).", "r²SCAN+rVV10 single point, 3 runs (54 atoms): from 19 s (16 k-points, spin-polarised) to 29 s (72 k-points) on 16 vCPUs (AMD EPYC), summing to 69 s.", "r²SCAN+rVV10 relaxation, 2 runs (54 atoms, 6 steps): 20 s (12 k-points) and 26 s (16 k-points) on 16 vCPUs (AMD EPYC).", "r²SCAN+rVV10 single point with band energies, 2 runs (54 atoms, 20 k-points): 24 s (bands at 21 k-points) and 57 s (bands at 81 k-points) on 16 vCPUs.", "Together these used 54 vCPU-minutes."]}}